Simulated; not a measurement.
{"formula": "BaSr4In", "space_group": "P4/mmm", "property": "magnetic moments under pressure", "method": {"name": "r²SCAN, from cells of slightly less and more volume with the shape and atoms relaxed, at 0 K", "program": "dft", "known_error": "In our tests of r²SCAN on three strongly magnetic metals, the net moment's fall with pressure was within 12% of the measured one in two of them, but three times too small in YFe₂, and in 29 crystals whose d ln m/d ln V was 1 or more, another meta-GGA found no magnetic order in half, and typically differed by a factor of two in the rest."}, "caution": "The crystal's structure or ground state is in some doubt; see the notes after the results.", "structure": {"cell": {"a": 4.104, "c": 17.857}, "sites": [["Ba", "1a", 0, 0, 0], ["Sr", "2g", 0, 0, 0.3885], ["Sr", "2h", 0.5, 0.5, 0.1982], ["In", "1d", 0.5, 0.5, 0.5]], "relaxed_in": "r²SCAN", "starting_structure": "a calculated one from the Alexandria database"}, "values": {"log_moment_slope_with_log_volume": -0.27, "hydrostatic_bulk_modulus_GPa": 14.2}, "ground_state": {"method": "r²SCAN", "program": "dft", "energy_above_hull_meV_per_atom": 38, "magnetic_order": "antiferromagnetic"}, "notes_on_the_results": {"notes": ["With 2% less and more volume (steps of 0.02 in ln V), and the shape and atoms relaxed, in the same magnetic order, the pressure changes by +0.29 and −0.27 GPa, which is a bulk modulus of 14.2 GPa. Each 1% of volume changes a by 0.37% and c by 0.26%.", "The integral of the spin density's size, which is 0.42 μB per atom, changes by +0.51% when squeezed and by −0.55% when stretched, so d ln m/d ln V is −0.27.", "The remaining notes are on the crystal's structure and ground state.", "DFT often gives a metal weak moments that the real one lacks, so this one's may not be real."]}, "run_times": {"this_property": ["r²SCAN relaxation in a fixed cell, 5 runs (12 atoms, 144 k-points, spin-polarised): from 28 s (1 step) to 59 s (3 steps) on 16 vCPUs (Intel Xeon), summing to 3.6 min."]}}